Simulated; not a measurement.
{"formula": "Zn(OH)F", "space_group": "Pnma", "property": "band gap under pressure", "method": {"name": "r²SCAN, from cells of slightly less and more volume with the shape and atoms relaxed, at 0 K", "program": "dft", "known_error": "In our tests of r²SCAN on nine mostly stiff crystals without moments, the gap's dE/d ln V was on average 1.0 eV from the measured one and its dE/dP 7 meV per GPa, though a soft crystal's error per GPa can be many times that."}, "notes": ["The remaining notes are on the crystal's structure and ground state.", "A real form can lie above another if it is made at high pressure or temperature. DFT can also misrank two forms, as r²SCAN puts rutile above anatase, and hcp Co above bcc.", "The gap in r²SCAN is typically 20 to 30% too narrow, by our tests."], "caution": "The crystal's structure or ground state is in some doubt; see the notes after the results.", "values": {"gap_slope_with_pressure_meV_per_GPa": 33.0, "gap_slope_with_log_volume_eV": -2.5, "least_direct_gap_slope_with_log_volume_eV": -2.5, "hydrostatic_bulk_modulus_GPa": 75.9}, "structure": {"cell": {"a": 10.312, "b": 3.127, "c": 4.63}, "sites": [["Zn", "4c", 0.1286, 0.25, 0.0153], ["O", "4c", 0.4462, 0.25, 0.29], ["H", "4c", 0.4213, 0.25, 0.0884], ["F", "4c", 0.3007, 0.25, 0.7811]], "relaxed_in": "r²SCAN", "starting_structure": "a measured one from the Crystallography Open Database"}, "ground_state": {"method": "r²SCAN", "program": "dft", "energy_above_hull_meV_per_atom": 25, "band_gap_eV": 3.4, "magnetic_order": "none"}, "notes_on_the_results": {"notes": ["With 2% less and more volume (steps of 0.02 in ln V), and the shape and atoms relaxed, the pressure changes by +1.61 and −1.42 GPa, which is a bulk modulus of 75.9 GPa. Each 1% of volume changes a by 0.18%, b by 0.21% and c by 0.61%.", "The r²SCAN gap changes by +51 meV when squeezed and by −49 meV when stretched, so dE/d ln V is −2.50 eV and dE/dP is 33.0 meV per GPa.", "The gap stays direct, so the least direct gap has nearly the same slope.", "The remaining notes are on the crystal's structure and ground state.", "The crystal lies 25 meV per atom above another structure of this formula, one built by analogy with a form of CdOHF, in space group P2_12_12_1."]}, "run_times": {"this_property": ["r²SCAN relaxation in a fixed cell, 6 runs (16 atoms, 240 k-points): from 7 s (2 steps) to 20 s (6 steps) on 16 vCPUs (AMD EPYC), summing to 88 s.", "r²SCAN single point with band energies, 3 runs (16 atoms, 64 k-points): from 9 s to 13 s (both of those: bands at 57 k-points) on 4 vCPUs (AMD EPYC), summing to 34 s.", "Together these used 26 vCPU-minutes."]}}